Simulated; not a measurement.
{"formula": "HfSbH", "space_group": "P-6m2", "property": "effective masses", "method": {"name": "r²SCAN without spin–orbit coupling or phonons, as the bare bands' conductivity masses, averaged over each edge's carriers at 300 K", "program": "The DFT code and BoltzTraP2 26.3.1", "known_error": "In our tests on two lead chalcogenides, of whose gaps spin–orbit coupling takes much, masses without it were about four times the measured ones or more."}, "notes": ["A carrier's mass is the harmonic mean over directions.", "The distance to the next band is the least at one k-point, among the states within 0.1 eV of the edge.", "The remaining notes are on the crystal's structure and ground state.", "With spin–orbit coupling a gap in r²SCAN is usually too narrow, so it needn't be nearer the real one than the gap without."], "caution": "Some of these results are doubtful; see the notes after them.", "structure": {"cell": {"a": 3.75, "c": 3.932}, "sites": [["Hf", "1a", 0, 0, 0], ["Sb", "1d", "1/3", "2/3", 0.5], ["H", "1e", "2/3", "1/3", 0]], "relaxed_in": "r²SCAN", "starting_structure": "a calculated one from the Open Quantum Materials Database"}, "values": {"electron_mass_mₑ": 0.48, "electron_masses_by_direction_mₑ": {"in the ab plane": 0.47, "along c": 0.49}, "electron_density_of_states_mass_mₑ": 0.68, "effective_density_of_conduction_states_at_300_K_per_cm3": 1.4e+19, "conduction_bottom_at": "A", "distance_to_the_next_conduction_band_eV": 0.0, "hole_mass_mₑ": 0.03, "hole_masses_by_direction_mₑ": {"in the ab plane": 0.02, "along c": 1.1}, "hole_density_of_states_mass_mₑ": 0.065, "effective_density_of_valence_states_at_300_K_per_cm3": 4.1e+17, "valence_top_at": "A", "distance_to_the_next_valence_band_eV": 0.29}, "ground_state": {"method": "r²SCAN", "program": "dft", "energy_above_hull_meV_per_atom": 0, "magnetic_order": "none"}, "notes_on_the_results": {"notes": ["Spin–orbit coupling, which is left out, takes much of HSE06's gap, so the real masses may be far from these, and even several times lighter.", "Two bands meet at the conduction bottom, to within 5 meV.", "With spin–orbit coupling HSE06 leaves little or no gap, so the real crystal may be a semimetal without these band edges.", "The remaining notes are on the crystal's structure and ground state.", "In r²SCAN, a gap as narrow as this crystal's is often half the real one, or less."]}, "run_times": {"this_property": ["r²SCAN single point with band energies, 6 runs (3 atoms, 8×8×8 k-mesh): from 7 s (bands at 132 k-points) to 9 s (bands at 320 k-points) on 4 vCPUs (Intel Xeon), summing to 48 s.", "BoltzTraP2, band interpolation and Boltzmann transport (3 atoms, 5 bands, 348 irreducible k-points): 56 s on 4 vCPUs (Intel Xeon).", "Together these used 6.9 vCPU-minutes."]}}